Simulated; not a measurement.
{"formula": "SrInGaF6", "space_group": "P312", "property": "infrared spectrum", "method": {"name": "r²SCAN, from the harmonic vibrations at Γ and the Born charges", "program": "dft", "known_error": "In our tests of r²SCAN on 200 measured infrared and Raman lines of 41 crystals, half of the frequencies were within 1.6% and nine in ten within 7%, soft ones worst, but no intensity was compared with a measurement."}, "notes": ["By symmetry, the optical modes are 3A1, seen in Raman spectra alone; 5A2, seen in infrared spectra alone; and 8E, seen in both Raman and infrared spectra.", "Only a few kinds of bond are examined in naming a mode's motion, so it may also stretch others.", "The lines are at their harmonic, transverse frequencies, and a negative one is imaginary. Stability away from Γ wasn't calculated. Intensities are areas, averaged over directions and for a mole of the formula as it's written. A relative one has the largest as 100, and is null where symmetry forbids the line. Brackets give the direction of the field that is absorbed. Only the main shares of the kinetic energy are given.", "The remaining notes are on the crystal's structure and ground state.", "The gap of a halide in r²SCAN is typically 25 to 35% too narrow, by our tests."], "caution": "Some of these results are doubtful; see the notes after them.", "values": {"infrared_active_lines": 13, "strongest_line_cm-1": null, "as_calculated_for_the_unstable_structure": {"strongest_line_cm-1": 450, "its_intensity_km_per_mol": 533, "total_intensity_km_per_mol": 2261, "highest_polar_longitudinal_frequency_cm-1": 505, "lines": [{"frequency_cm-1": -39, "symmetry": "A2 (∥ c)", "relative_intensity": 3, "raman_active": false, "kinetic_energy": "F 58%, Sr 26%"}, {"frequency_cm-1": 50, "symmetry": "E (⊥ c)", "relative_intensity": 22, "raman_active": true, "kinetic_energy": "In 69%, F 18%"}, {"frequency_cm-1": 57, "symmetry": "A2 (∥ c)", "relative_intensity": 11, "raman_active": false, "kinetic_energy": "In 66%, Sr 18%"}, {"frequency_cm-1": 101, "symmetry": "E (⊥ c)", "relative_intensity": 2, "raman_active": true, "kinetic_energy": "F 92%", "motion": "turns GaF₆ groups"}, {"frequency_cm-1": 138, "symmetry": "A2 (∥ c)", "relative_intensity": 8, "raman_active": false, "kinetic_energy": "F 56%, Sr 25%, Ga 19%"}, {"frequency_cm-1": 185, "symmetry": "E (⊥ c)", "relative_intensity": 53, "raman_active": true, "kinetic_energy": "Sr 48%, F 47%"}, {"frequency_cm-1": 198, "symmetry": "A1", "relative_intensity": null, "raman_active": true, "kinetic_energy": "F 100%", "motion": "bends GaF₆ groups"}, {"frequency_cm-1": 223, "symmetry": "E (⊥ c)", "relative_intensity": 2, "raman_active": true, "kinetic_energy": "F 87%", "motion": "bends GaF₆ groups"}, {"frequency_cm-1": 273, "symmetry": "E (⊥ c)", "relative_intensity": 32, "raman_active": true, "kinetic_energy": "F 68%, Ga 29%", "motion": "bends GaF₆ groups"}, {"frequency_cm-1": 309, "symmetry": "A2 (∥ c)", "relative_intensity": 51, "raman_active": false, "kinetic_energy": "F 67%, Ga 24%", "motion": "bends GaF₆ groups"}, {"frequency_cm-1": 315, "symmetry": "E (⊥ c)", "relative_intensity": 34, "raman_active": true, "kinetic_energy": "F 91%"}, {"frequency_cm-1": 330, "symmetry": "E (⊥ c)", "relative_intensity": 49, "raman_active": true, "kinetic_energy": "F 94%", "motion": "stretches Ga–F antisymmetrically"}, {"frequency_cm-1": 348, "symmetry": "A1", "relative_intensity": null, "raman_active": true, "kinetic_energy": "F 100%", "motion": "bends GaF₆ groups"}, {"frequency_cm-1": 423, "symmetry": "A2 (∥ c)", "relative_intensity": 57, "raman_active": false, "kinetic_energy": "F 75%, Ga 25%", "motion": "stretches Ga–F antisymmetrically"}, {"frequency_cm-1": 450, "symmetry": "E (⊥ c)", "relative_intensity": 100, "raman_active": true, "kinetic_energy": "F 74%, Ga 26%", "motion": "stretches Ga–F antisymmetrically"}, {"frequency_cm-1": 503, "symmetry": "A1", "relative_intensity": null, "raman_active": true, "kinetic_energy": "F 100%", "motion": "stretches Ga–F symmetrically"}]}}, "structure": {"cell": {"a": 5.924, "c": 5.395}, "sites": [["Sr", "1a", 0, 0, 0], ["In", "1d", "1/3", "2/3", 0.5], ["Ga", "1e", "2/3", "1/3", 0], ["F", "6l", 0.3961, 0.0721, 0.8014]], "relaxed_in": "r²SCAN", "starting_structure": "a calculated one from the Alexandria database"}, "ground_state": {"method": "r²SCAN", "program": "dft", "energy_above_hull_meV_per_atom": 114, "magnetic_order": "none"}, "notes_on_the_results": {"notes": ["No line or strength counts as a value, since the structure is unstable.", "The Born charges, as means over directions and each element's atoms, are 2.47 for Sr, 1.70 for In, 3.15 for Ga and −1.22 for F. A line's dipole needn't follow from the mean Born charges, since their principal values run from −1.80 to −0.69 for F.", "An imaginary frequency means that in r²SCAN the crystal would distort along that vibration. Moving the atoms along the vibration at 39i cm⁻¹ would lower the space group to P3."]}, "run_times": {"this_property": ["r²SCAN DFPT Γ-point phonons, permittivity and Born charges with their ground state (9 atoms, 80 k-points, further k-points of its own for the field's response): 14 s on 16 vCPUs (AMD EPYC)."]}}